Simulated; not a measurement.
{"formula": "CdBe2Se3", "space_group": "Fdd2", "property": "Seebeck coefficient against doping and temperature", "of": {"carriers": "electrons"}, "method": {"name": "Boltzmann equation at a constant relaxation time, on r²SCAN's bands with spin–orbit coupling", "program": "The DFT code and BoltzTraP2 26.3.1", "known_error": "In our only tests with gaps over 1 eV in r²SCAN, on three oxides and TiCoSb, whose gaps reach 2.2 eV, it fell short of all 14 measured coefficients, typically by a third. Our checks add no k-points between the lines that a note describes, so a value can occasionally be off by several times what they show, above all where many bands cross near an edge, as in a supercell."}, "notes": ["Each mass is that of one parabolic band with as many electrons and the same conductivity or Seebeck coefficient.", "The values without an axis are for grains of all orientations side by side.", "While one sign of carrier conducts, the coefficient depends on how the relaxation time changes with energy, and not on its length. The second set of values has scattering in proportion to the density of states, which in doped crystals missed measurements by more, nearly always falling short, and sometimes had the wrong sign.", "Doping only moves the Fermi level in the static crystal's bands, which is crude at 10²¹ per cm³. Phonon drag and polarons are left out, and whether the crystal can be so doped or so heated isn't calculated.", "The remaining notes are on the crystal's structure and ground state.", "The gap in r²SCAN is typically 20 to 30% too narrow, by our tests."], "caution": "Some of these results are doubtful; see the notes after them.", "structure": {"cell": {"a": 7.817, "b": 23.376, "c": 10.769}, "sites": [["Cd", "16b", 0.0056, 0.172, 0], ["Be", "8a", 0, 0, 0.0007], ["Be", "8a", 0, 0, 0.4989], ["Be", "16b", 0.0016, 0.1649, 0.4972], ["Se", "16b", 0.0033, 0.2635, 0.1389], ["Se", "16b", 0.0268, 0.4243, 0.6218], ["Se", "16b", 0.0283, 0.082, 0.6102]], "relaxed_in": "r²SCAN", "starting_structure": "a calculated one from the Alexandria database"}, "values": {"net_doping_per_cm3": [1e+18, 1e+19, 1e+20, 1e+21], "seebeck_coefficient_microvolt_per_K": {"300 K": [-309, -140, -63, null], "600 K": [-435, -251, -122, null], "900 K": [-525, -333, -177, -79]}, "seebeck_coefficient_with_scattering_by_density_of_states_microvolt_per_K": {"300 K": [-252, -79, -19, null], "600 K": [-340, -152, -35, null], "900 K": [-408, -216, -64, 12]}, "seebeck_coefficient_by_axis_microvolt_per_K": {"a": {"300 K": [-310, -141, -63, null], "600 K": [-436, -252, -122, null], "900 K": [-527, -335, -179, -95]}, "b": {"300 K": [-310, -142, -68, null], "600 K": [-441, -257, -125, null], "900 K": [-528, -336, -174, -63]}, "c": {"300 K": [-307, -137, -58, null], "600 K": [-426, -241, -119, null], "900 K": [-519, -328, -178, -75]}}, "conductivity_over_relaxation_time_1e18_per_ohm_m_s": {"300 K": [0.12, 1.1, 8.3, null], "600 K": [0.1, 0.97, 7.8, null], "900 K": [0.085, 0.83, 7.1, 44]}, "conductivity_over_relaxation_time_by_axis_1e18_per_ohm_m_s": {"a": {"300 K": [0.14, 1.3, 9.9, null], "600 K": [0.12, 1.1, 9.3, null], "900 K": [0.1, 0.98, 8.4, 54]}, "b": {"300 K": [0.11, 1.1, 8.7, null], "600 K": [0.099, 0.96, 8.2, null], "900 K": [0.085, 0.83, 7.3, 40]}, "c": {"300 K": [0.1, 0.98, 6.3, null], "600 K": [0.086, 0.82, 6.0, null], "900 K": [0.069, 0.67, 5.6, 38]}}, "fermi_level_above_the_conduction_band_bottom_eV": {"300 K": [-0.02, 0.06, 0.22, null], "600 K": [-0.12, 0.01, 0.2, null], "900 K": [-0.25, -0.06, 0.16, 0.48]}, "conductivity_mass_in_electron_masses": {"300 K": [0.24, 0.25, 0.34, null], "600 K": [0.28, 0.29, 0.36, null], "900 K": [0.33, 0.34, 0.4, 0.64]}, "seebeck_mass_in_electron_masses": {"300 K": [0.24, 0.26, 0.47, null], "600 K": [0.32, 0.34, 0.5, null], "900 K": [0.43, 0.44, 0.56, 0.92]}, "highest_power_factor_over_relaxation_time_1e10_W_per_m_K2_s": {"300 K": 6.0, "600 K": 17, "900 K": 30}, "doping_at_that_power_factor_per_cm3": {"300 K": 7e+20, "600 K": 7e+20, "900 K": 6e+20}, "seebeck_coefficient_at_that_power_factor_microvolt_per_K": {"300 K": -38, "600 K": -70, "900 K": -100}, "with_a_coefficient_of_at_least_100_microvolt_per_K": {"highest_power_factor_over_relaxation_time_1e10_W_per_m_K2_s": {"300 K": 2.6, "600 K": 13}, "doping_at_that_power_factor_per_cm3": {"300 K": 3e+19, "600 K": 2e+20}, "seebeck_coefficient_at_that_power_factor_microvolt_per_K": {"300 K": -101, "600 K": -100}}, "gap_of_these_bands_eV": 2.81}, "ground_state": {"method": "r²SCAN", "program": "dft", "energy_above_hull_meV_per_atom": 52, "magnetic_order": "none"}, "notes_on_the_results": {"notes": ["The bands have a gap of 2.81 eV, against a gap of 2.91 eV without spin–orbit coupling.", "Within 0.3 eV of their bottom, the conduction bands have minima at Γ (one valley) and at Γ (one valley, 0.13 eV higher).", "The sums count the calculated bands' states within 1.2 eV of the band edges, with BoltzTraP2's limit on the Fermi function's argument (fd._FD_XMAX) set to 60. For the second set, our script finds the mean squared velocity at each energy in bins of 0.005 meV, on up to eight randomly shifted k-meshes.", "BoltzTraP2 interpolated the bands from 432 k-points that symmetry leaves distinct, and misses further points near the edges by about 1 meV. The crystal's lattice planes lie up to 11.7 Å apart, so each k-point near a band edge was put on a line of 16 across the zone, at right angles to those planes. As a check, the sums were repeated with lines of half as many, and with a Fourier series that is smoother from one line to the next, each time with other random shifts. That changes the given tables of Seebeck coefficients and conductivities by 3% or less, with a coefficient's size taken as at least 86 μV/K and at most 500.", "A null Seebeck coefficient at one doping is where the Fermi level would lie over 0.5 eV beyond the gap, which wasn't calculated.", "The highest power factor is sought among the dopings of 10¹⁷ to 10²¹ per cm³ that give the coefficient the carriers' own sign, and leave the Fermi level within 0.5 eV of the gap. At 300 and 600 K its coefficient is under 100 μV/K in size, so the carriers' own conduction of heat would leave a poor thermoelectric."]}, "run_times": {"this_property": ["r²SCAN+SOC single point with band energies, 3 runs (24 atoms, 25 k-points): from 70 s (bands at 68 k-points) to 2.1 min (bands at 26 k-points) on 16 vCPUs, summing to 5.4 min.", "r²SCAN+SOC single point with band energies, 3 runs (24 atoms, 25 k-points, bands at 107 k-points): 3.5 to 4.7 min each on 16 vCPUs (Intel Xeon), summing to 13 min.", "BoltzTraP2, band interpolation and Boltzmann transport, 3 runs (24 atoms, 34 bands): from 55 s (234 irreducible k-points) to 63 s (432 irreducible k-points) on 4 vCPUs (AMD EPYC), summing to 2.9 min.", "BoltzTraP2, band interpolation and search for valleys (24 atoms, 34 bands, 117 irreducible k-points): 2 s on 4 vCPUs (AMD EPYC).", "Together these used 5.0 vCPU-hours."]}}